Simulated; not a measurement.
{"material": "amorphous Ge₄₀Te₄₅Se₁₅", "family": "selector and phase-change alloys", "design": {"base": "Te", "second": "Se", "second_percent": 15, "third": "Ge", "third_percent": 40, "fourth": null, "fourth_percent": 0}, "nominal_atomic_percent": {"Ge": 40.0, "Se": 15.0, "Te": 45.0}, "method": "One cell of this glass, which learned potentials quenched from the melt and DFT then relaxed. One cell's values scatter about the glass's. The melts were cooled under a load, which was chosen to bring six trial glasses near their measured densities. So fast a quench leaves more disorder than a real glass has, and the composition may really crystallise or unmix. VASP then calculated the cells in r²SCAN+rVV10 at one k-point, without spin. A cell counts as relaxed if no force is over 0.15 eV/Å. A learned potential proposes how the ions follow a strain or a field, and directions in which it slides are pinned. That can leave one cell's modulus a fifth too high. The moduli are Voigt's averages, an upper bound. Neighbours are counted within 0.4 Å of the sum of their covalent radii but not across four-membered rings, and their means are over the atoms. The mean bond length averages each kind of bond's median. The formation energy is from the elements' crystals and molecules, whose runs had their own cutoff and k-meshes, with no correction. The electrons' responses are plain r²SCAN's. The spectrum is of independent electrons on a finer mesh, with the empty bands raised by HSE06's shift. Tauc's line is fitted where α is 100,000 to 400,000 per cm. The index is at 1550 nm, from that spectrum alone. The index leaves out the defects' absorption, below the Tauc gap or under 0.25 eV in r²SCAN. A nearly gapless cell's index can be a fifth from the others'.", "check_against_measurements": {"summary": "Against measurements on chalcogenide films and glasses, this method's mean error, and its root-mean-square error in a change, were: density 3% low and 4% (32 cases, and 1 with no value); Young's modulus 14% low and 20% (32 cases); index 7% high and 11% (18 cases); dielectric constant κ 4% high and 24% (8 cases, and 2 with no value); Tauc gap 22% low and 29% (27 cases). Over amorphous materials of all sorts, they were 1% high and 2% for 50 bond lengths, and 1% high and 13% for 53 coordination numbers. Between like materials the Tauc gap did no better than predicting no change. There were too few cases to judge dielectric constant κ. No formation energy or thermal conductivity was compared.", "properties": {"density": {"bar": "met", "least_change_taken_as_resolved": "10%"}, "Young's modulus": {"bar": "missed, with an error in a change of 20%, against a bar of 13% and 44% for predicting no change", "least_change_taken_as_resolved": "22%"}, "refractive index": {"bar": "missed, with an error in a change of 11%, against a bar of 3.5% and 22% for predicting no change", "least_change_taken_as_resolved": "13%"}, "mean bond length": {"bar": "missed, with an error in a change of 2.7% among films, against a bar of 2% and 22% for predicting no change", "least_change_taken_as_resolved": "4%"}, "mean coordination number": {"bar": "missed, with an error in a change of 13% (15% among films), against a bar of 10% and 69% for predicting no change", "least_change_taken_as_resolved": "17%"}}, "failed": {"Tauc gap, between like materials": "an error in a change of 29%, against a bar of 9% and 24% for predicting no change"}}, "atoms_in_the_cell": {"Ge": 40, "Se": 15, "Te": 45}, "density_g_per_cm3": 5.113, "youngs_modulus_gpa": 22.337, "mean_coordination": 2.78, "mean_bond_length_angstrom": 2.593, "formation_energy_ev_per_atom": -0.007, "bulk_modulus_gpa": 17.733, "shear_modulus_gpa": 8.657, "failures": [], "structure_from_the_learned_potential": {"cubic_cell_side_angstrom": 14.659, "positions_angstrom": {"Ge": [[9.084, 2.775, 9.978], [5.528, 5.014, 4.592], [3.449, 7.055, 10.55], [9.586, 0.364, 0.941], [9.077, 11.335, 9.979], [2.184, 11.53, 13.564], [14.536, 5.118, 7.091], [12.355, 9.787, 13.611], [2.404, 8.202, 7.952], [7.059, 4.239, 6.579], [13.71, 12.78, 7.25], [7.041, 13.127, 13.994], [11.358, 2.799, 13.514], [3.897, 11.568, 0.696], [12.823, 9.341, 9.872], [9.208, 6.562, 3.544], [6.138, 9.203, 10.176], [4.354, 13.452, 4.864], [8.404, 13.659, 4.053], [0.312, 1.231, 13.69], [5.977, 2.228, 14.294], [2.429, 6.3, 4.165], [7.434, 7.998, 0.134], [12.146, 13.495, 3.102], [9.342, 12.396, 13.31], [6.344, 0.766, 6.764], [1.176, 12.838, 6.095], [2.929, 3.176, 12.835], [1.228, 13.724, 2.129], [0.431, 3.502, 10.616], [8.845, 4.323, 2.365], [10.662, 4.777, 6.809], [12.619, 3.738, 10.069], [11.315, 6.311, 0.395], [4.997, 6.234, 12.332], [6.617, 11.548, 7.102], [1.114, 11.424, 9.814], [14.453, 1.396, 5.067], [2.665, 8.22, 0.693], [10.437, 9.942, 1.95]], "Se": [[1.164, 7.34, 9.953], [8.935, 5.85, 0.065], [10.94, 13.232, 0.201], [9.159, 2.014, 13.974], [6.866, 11.362, 10.814], [1.453, 9.241, 13.527], [3.33, 9.894, 2.256], [7.365, 14.257, 1.451], [5.732, 2.725, 7.902], [5.728, 0.852, 4.492], [6.04, 11.013, 14.512], [3.904, 9.36, 10.882], [9.971, 13.186, 11.168], [10.543, 0.925, 2.979], [6.398, 4.23, 2.488]], "Te": [[14.361, 13.768, 9.52], [1.704, 3.786, 8.34], [8.868, 2.975, 5.189], [9.745, 7.288, 5.95], [6.397, 11.642, 4.484], [10.42, 11.695, 4.152], [5.028, 13.561, 7.952], [6.066, 8.95, 7.592], [5.764, 0.116, 12.516], [3.158, 3.863, 4.69], [7.74, 8.597, 2.77], [3.399, 2.554, 0.565], [13.535, 3.861, 5.02], [3.027, 12.596, 11.391], [1.957, 0.66, 6.296], [10.587, 4.528, 11.632], [3.874, 13.845, 1.947], [8.606, 5.153, 8.608], [12.705, 1.017, 12.257], [4.807, 6.594, 0.296], [13.213, 11.334, 11.72], [1.035, 6.607, 1.938], [0.475, 11.874, 3.774], [12.656, 7.264, 13.022], [9.655, 9.817, 13.587], [5.355, 3.665, 11.835], [8.963, 0.398, 6.735], [7.272, 7.257, 11.526], [12.427, 3.999, 0.89], [11.345, 2.026, 8.603], [4.764, 7.506, 4.165], [2.619, 11.13, 7.369], [12.379, 14.525, 5.731], [1.077, 4.994, 12.699], [1.825, 1.256, 11.337], [9.185, 12.131, 7.49], [0.686, 7.35, 5.941], [0.187, 1.412, 2.49], [10.102, 8.965, 9.907], [0.21, 13.149, 14.408], [13.161, 10.315, 1.307], [4.509, 6.293, 8.267], [12.63, 6.033, 8.655], [12.638, 10.46, 7.37], [11.586, 7.421, 2.765]]}}, "structure_relaxed_by_dft": {"cubic_cell_side_angstrom": 14.725, "positions_angstrom": {"Ge": [[9.502, 2.139, 9.453], [5.365, 4.681, 4.449], [3.334, 7.251, 10.35], [9.85, 0.386, 1.096], [9.101, 11.531, 10.029], [2.398, 11.741, 13.645], [14.555, 5.091, 7.034], [12.396, 9.826, 13.792], [1.494, 8.564, 7.911], [6.837, 4.751, 6.757], [13.791, 12.568, 7.388], [7.213, 13.248, 14.293], [11.549, 2.806, 13.672], [4.028, 11.697, 0.776], [12.671, 9.194, 10.237], [9.059, 6.53, 3.53], [6.084, 9.359, 10.14], [4.487, 13.502, 5.02], [8.457, 13.589, 4.131], [0.379, 1.28, 13.799], [6.0, 2.592, 14.494], [2.207, 6.17, 3.872], [7.497, 7.982, 0.02], [12.242, 13.426, 3.172], [9.438, 12.421, 13.527], [6.337, 1.011, 6.842], [1.18, 12.704, 6.192], [2.991, 3.14, 12.888], [1.273, 13.672, 2.271], [0.473, 3.621, 10.656], [8.802, 4.239, 2.336], [10.645, 4.89, 6.724], [12.746, 3.805, 10.115], [11.376, 6.327, 0.469], [4.882, 6.322, 12.103], [6.975, 11.694, 7.156], [1.222, 11.394, 10.005], [14.407, 1.288, 5.139], [2.692, 8.375, 0.547], [10.418, 9.905, 2.005]], "Se": [[0.992, 7.388, 10.177], [9.032, 5.823, 0.045], [11.095, 13.235, 0.312], [9.331, 1.983, 14.173], [6.864, 11.493, 10.839], [1.474, 9.523, 13.55], [3.521, 9.886, 2.188], [7.622, 14.381, 1.696], [5.484, 2.923, 7.829], [5.792, 0.868, 4.542], [6.234, 11.148, 0.135], [3.882, 9.498, 10.96], [10.006, 13.258, 11.371], [10.831, 0.923, 3.13], [6.348, 4.168, 2.194]], "Te": [[14.484, 13.707, 9.574], [1.689, 3.82, 8.342], [8.661, 3.359, 5.246], [9.406, 7.24, 6.016], [6.533, 11.656, 4.514], [10.423, 11.625, 4.207], [5.319, 13.649, 8.007], [6.007, 9.155, 7.541], [5.769, 0.138, 12.977], [2.832, 3.707, 4.347], [7.658, 8.569, 2.641], [3.394, 2.685, 0.62], [13.615, 3.817, 4.943], [3.177, 12.759, 11.435], [1.966, 0.467, 6.141], [10.755, 4.373, 11.72], [3.898, 13.938, 2.102], [8.946, 4.728, 8.838], [12.827, 0.909, 12.475], [4.658, 6.654, 0.025], [13.276, 11.316, 11.867], [0.887, 6.892, 1.697], [0.597, 11.683, 3.843], [12.733, 7.305, 13.167], [9.7, 9.814, 13.582], [5.341, 3.718, 11.814], [9.001, 1.023, 6.837], [7.188, 7.249, 11.218], [12.546, 4.033, 1.021], [12.058, 1.98, 8.458], [4.538, 7.25, 4.074], [2.801, 11.21, 7.552], [12.426, 14.31, 5.825], [1.255, 5.068, 12.702], [1.722, 1.312, 11.332], [9.407, 12.692, 7.703], [0.409, 7.216, 5.583], [0.039, 1.199, 2.521], [10.005, 9.155, 9.682], [0.372, 13.23, 14.54], [13.139, 10.425, 1.437], [4.052, 6.856, 7.852], [12.732, 6.048, 8.661], [13.459, 9.985, 7.684], [11.507, 7.412, 2.887]]}}, "run_times": ["melt and quench on a learned NEP in LAMMPS, and an anneal on PET-MAD-S 1.6, 6 runs (100 atoms): 992 to 1,530 s each on 4 vCPUs (AMD EPYC).", "r²SCAN+rVV10 relaxation in VASP, 6 runs (100 atoms): 614 to 2,959 s each on 16 vCPUs (AMD EPYC).", "r²SCAN response to a field in VASP, 3 runs (100 atoms): 3,139 to 3,384 s each on 16 vCPUs (AMD EPYC).", "r²SCAN+rVV10 force constants in VASP, 3 runs (100 atoms): 426 to 581 s each on 16 vCPUs (AMD EPYC, Intel Xeon).", "r²SCAN+rVV10 elastic constants in VASP, 6 runs (100 atoms): 729 to 3,039 s each on 16 vCPUs (AMD EPYC, Intel Xeon).", "HSE06 levels in VASP, 4 runs (100 atoms): 135 to 237 s each on 16 vCPUs (AMD EPYC).", "r²SCAN optical spectrum in VASP, 4 runs (100 atoms): 509 to 661 s each on 16 vCPUs (AMD EPYC).", "r²SCAN response to a field in VASP, with no result: 85 s on 16 vCPUs (AMD EPYC)."]}